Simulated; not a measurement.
{"step": "Co(CH3C(O)CHC(CH2)O)(acac)* → Co(acac)* + CH3C(O)CHC(CH2)O*", "abbreviations": {"acac": "acetylacetonate, C5H7O2"}, "face": "Co(0001)", "about": "Part of a network of reactions for the thermal atomic layer deposition of Co on itself. The slab was cut from the crystal at rev-vdW-DF2's lattice (a = 2.478, c = 4.003 Å), and is 6.0 Å thick, with its lowest 50% of atoms held. It's a magnet in rev-vdW-DF2, with up to 1.7 μB on an atom, and the learned potentials that proposed its structures take no spin. In rev-vdW-DF2's tests of this slab with Cl, CO and an adatom, a finer k-mesh than the energies' moved an energy of adsorption by up to 0.02 eV (1.2%), a wider cell (where the site was the same) by 0.01 eV (0.7%), and more held layers by 0.02 eV (0.9%), where the percentages are of those energies' mean size. r²SCAN+rVV10 makes the clean slab a stronger magnet than rev-vdW-DF2 does (1.80 μB an atom against 1.67), and can stand apart on it: counted from CH₄ and H₂, it puts a C atom 0.67 eV higher, against at most 0.13 on the pure metals without spin.", "method": "Plane-wave PAW DFT in our DFT code. rev-vdW-DF2 made the structures and vibrations, from starts that learned potentials proposed, and r²SCAN+rVV10, optB88-vdW and RPBE are single points on those structures. optB88-vdW is close kin to rev-vdW-DF2, so their agreement shows little, and RPBE has no dispersion, so it binds large fragments too weakly. A star marks what is adsorbed. Each fragment is alone in its cell on a clean face, where a film that grows is crowded and rough. Energies are electronic, with no zero-point energy unless they say so. The slab is Co100, with its lowest 50 atoms held, in a cell of 1.33 nm² by 22.5 Å, with a dipole correction. Its k-mesh is 2×2 shifted for structures and 2×2 shifted for energies, which are extrapolated from a Gaussian smearing of 0.2 eV. Each energy had a search for lower electronic states. rev-vdW-DF2's also tested for a magnet, and the other methods have spin only where it found one. Wavenumbers are with the slab held still, so by the reduced mass the stretch of a bond to one of its atoms is too low, by up to about half where that atom is much the lighter. Reactants and products are each at their lowest found, and apart, from runs that aren't among those timed here. Atoms count as bonded within 1.22 times the sum of their covalent radii plus 0.1 Å, and hollows of different stacking aren't told apart.", "search": "The learned potential PET-MAD began 32 scans, and refined the lowest, which it also tried at 24 other places. Another learned potential climbed from 32 copies of the lowest tops. DFT tried 2 of the lowest paths, and a lower one may exist. Moves between sites and conformers are taken to be faster than the step. One calculator jumped between all these structures, which is the likely cause of any warning on its trajectory's energy.", "known_errors": ["Against 15 barriers of small molecules on Ru, Rh, Ir and NiAl, derived from measurements (three are those of functionals that match molecular beams, one of them RPBE), the mean absolute error was 0.41 eV (46% of the mean size) in rev-vdW-DF2, 0.50 (55%) in r²SCAN+rVV10, 0.35 (39%) in optB88-vdW and 0.16 (18%) in RPBE. On average rev-vdW-DF2 put the 7 from the gas 0.56 eV (77%) too low, the 5 splittings on the surface 0.29 eV (31%) too low and the 3 recombinations 0.28 eV (22%) too high. In rev-vdW-DF2, 29 differences between them of over 0.2 eV (0.87 on average) were 58% off, and 86% had the right sign. So rev-vdW-DF2 missed our pass mark (0.2 eV and 25%, with differences under 50% off and 85% right in sign). RPBE met it. Trends between faces are barely tested. No measured case had a halogen, a precursor or a large ligand, or was on Mo or a silicide.", "In all 26 whole reactions that were checked against tabulated enthalpies (of metal halides, carbonyls and RuO₄), all four methods put the way from the gaseous precursor to the film too far uphill, by a mean 1.6 to 1.9 eV a molecule (47% to 57% of the mean size). Their spread doesn't show this error, and how it's shared among the steps is unknown.", "A random 162 steps were searched again on PET-MAD alone, about three times as hard and from another seed. In rev-vdW-DF2 its top was over 0.1 eV lower (about 14% of a typical barrier) in 24, and that much higher in 11. Only 10 of the lower ones were converged saddles that lead to the products, and those were at most 0.5 eV lower.", "As a test of the program alone, VASP made r²SCAN+rVV10 single points on the same structures for 1099 steps of smaller fragments without spin. Its barriers differed from our DFT code's by a mean 0.004 eV (0.6% of their mean size), and by at most 0.03."], "outcome": "On the lowest proposed path DFT found no saddle, and its products relaxed straight back to the reactants. The path may rise further, so the barrier is a lower bound for it. The top is no stationary point: DFT relaxed it with its reacting coordinates held where PET-MAD's path was highest, and with springs on any other bond within the adsorbate that was about to part.", "top_above_the_reactants_eV": {"rev-vdW-DF2": 0.75, "r²SCAN+rVV10": 0.29, "optB88-vdW": 0.84, "RPBE": 0.73, "range": "0.55 eV, 84% of their mean size (0.55 eV without RPBE)"}, "reaction_energy_eV": {"rev-vdW-DF2": 0.42, "r²SCAN+rVV10": 0.27, "optB88-vdW": 0.57, "RPBE": 0.26, "range": "0.31 eV, 82% of their mean size (0.30 eV without RPBE)", "signs": "agree"}, "rates": {"about": "By transition-state theory, at kT/h over the highest in free energy of the top and the two sides, with no tunnelling, diffusion or count of equivalent paths. Where two fragments meet, a constant is per site, and is to be multiplied by both coverages. The adsorbate's atoms vibrate harmonically on a rigid slab, with imaginary modes and those under 50 cm⁻¹ raised to that, which understates the entropy of what is loosely bound.", "°C": [200, 300, 400], "forward": {"rev-vdW-DF2_zero_point_change_to_the_top_eV": -0.11, "rev-vdW-DF2_prefactor_over_the_top_at_300_°C_per_s": "7.5e+12", "log10_rate_constant_per_s": {"rev-vdW-DF2": [6.0, 7.2, 8.1], "r²SCAN+rVV10": [10.9, 11.3, 11.6], "optB88-vdW": [5.0, 6.5, 7.5], "RPBE": [6.1, 7.4, 8.3], "range": [5.9, 4.8, 4.1], "range_without_RPBE": [5.9, 4.8, 4.1]}}, "backward": {"rev-vdW-DF2_zero_point_change_to_the_top_eV": 0.0, "rev-vdW-DF2_prefactor_over_the_top_at_300_°C_per_s": "2.0e+12", "log10_rate_constant_per_s": {"rev-vdW-DF2": [8.7, 9.4, 9.8], "r²SCAN+rVV10": [12.2, 12.2, 12.2], "optB88-vdW": [9.5, 10.0, 10.3], "RPBE": [7.2, 8.1, 8.7], "range": [5.0, 4.1, 3.5], "range_without_RPBE": [3.5, 2.8, 2.4]}}}, "in_rev-vdW-DF2": {"apart": {"Co(CH3C(O)CHC(CH2)O)(acac)*": "Co to 3 Co; C to 1 Co (×5); O to 1 Co (×3); C to 2 Co", "Co(acac)*": "Co to 4 Co; C to 1 Co (×2); O to 2 Co; C to 3 Co", "CH3C(O)CHC(CH2)O*": "C to 2 Co; C to 1 Co (×3); O to 2 Co (×2)"}, "along_the_path": {"before": {"eV_against_the_top_on_the_structures_mesh": -0.08, "parting_Co1–O14_Å": 2.06, "bonded": "Co to 3 Co; C to 2 Co; C to 1 Co (×6); O to 1 Co (×2); O to 2 Co"}, "top": {"eV_against_the_top_on_the_structures_mesh": 0.0, "parting_Co1–O14_Å": 2.23, "bonded": "Co to 3 Co; C to 2 Co (×2); C to 1 Co (×5); O to 2 Co (×2); O to 1 Co"}}, "at_the_top": {"bonds_to_the_slab_Å": {"Co1–Co(s)": [2.42, 2.45, 2.47], "C2–Co(s)": [2.14, 2.24], "C5–Co(s)": [1.98], "O6–Co(s)": [2.08, 2.21], "C7–Co(s)": [2.26], "C9–Co(s)": [2.08], "O14–Co(s)": [2.03, 2.15], "C19–Co(s)": [2.25], "C21–Co(s)": [2.12, 2.31], "C23–Co(s)": [2.04], "O28–Co(s)": [2.01]}, "own_bonds_Å": {"C2–C5": 1.45, "C5–O6": 1.37, "C5–C7": 1.45, "C7–C9": 1.43, "C9–C10": 1.51, "C9–O14": 1.38, "C15–C19": 1.52, "Co1–O20": 1.93, "C19–O20": 1.3, "C19–C21": 1.48, "C21–C23": 1.47, "C23–C24": 1.51, "Co1–O28": 2.02, "C23–O28": 1.36}, "bader_charge_e": -1.68, "bader_charges_e": {"Co1": 0.86, "C2": -0.25, "C5": 0.46, "O6": -1.08, "C7": -0.13, "C9": 0.44, "C10": 0.03, "O14": -1.07, "C15": 0.01, "C19": 0.66, "O20": -1.1, "C21": -0.22, "C23": 0.47, "C24": 0.03, "O28": -1.06}, "work_function_eV": {"clean": 5.22, "with_it": 4.12}, "d_band_centre_of_the_bonded_atoms_when_clean_eV": -1.39, "moment_of_the_cell_μB": {"clean": 165.6, "with_it": 165.37}, "largest_move_of_a_slab_atom_Å": 0.14, "wavenumbers_cm-1": "68 79 90 94 101 131 147 152 168 180 185 194 211 219 220 228 237 247 254 264 270 296 307 333 369 377 394 412 447 474 493 520 541 573 624 626 669 774 799 819 840 846 907 919 942 950 975 979 987 992 1001 1092 1096 1145 1190 1196 1239 1249 1268 1333 1338 1339 1346 1354 1402 1404 1408 1410 1416 1419 1431 2840 2857 2896 2901 2902 2948 2957 2985 2993 3011 3020 3020 3042", "structure_Å": "Co1 0.00 0.00 1.97; C2 2.44 4.03 1.83; H3 2.35 5.00 2.33; H4 3.39 3.51 2.09; C5 1.27 3.18 1.89; O6 1.42 1.82 1.79; C7 -0.04 3.80 2.05; H8 -0.04 4.80 2.49; C9 -1.29 3.11 2.04; C10 -2.41 3.59 2.94; H11 -2.40 4.68 3.02; H12 -3.39 3.27 2.56; H13 -2.28 3.16 3.95; O14 -1.32 1.77 1.72; C15 1.07 -3.99 2.96; H16 0.81 -4.95 2.48; H17 0.79 -4.06 4.03; H18 2.16 -3.84 2.90; C19 0.33 -2.82 2.33; O20 0.72 -1.64 2.69; C21 -1.04 -3.13 1.84; H22 -1.32 -4.17 2.11; C23 -2.14 -2.17 2.01; C24 -3.22 -2.46 3.03; H25 -2.82 -2.27 4.04; H26 -4.09 -1.81 2.86; H27 -3.54 -3.51 2.97; O28 -1.83 -0.84 1.91; Co(s) -1.27 -0.57 -0.01; Co(s) 1.29 -0.59 -0.03; Co(s) 0.05 1.57 0.06; Co(s) 1.30 3.87 0.04; Co(s) 3.76 3.78 0.03; Co(s) 2.53 1.56 0.05; Co(s) -1.20 3.88 0.11; Co(s) -2.46 1.64 0.04; Co(s) 0.10 -2.74 0.10; Co(s) -2.45 -2.68 0.06"}}, "notes": ["Whatever has over nine atoms other than H is in a wider cell than the rest. Each energy is taken against its own cell's clean slab."], "doubts": ["Some of these results are doubtful; see the notes after them."], "notes_on_the_results": {"doubts": ["Co(CH3C(O)CHC(CH2)O)(acac)* changes the cell's moment by -1.7 μB in rev-vdW-DF2, but by +1.0 in r²SCAN+rVV10, so their magnetic states may differ.", "The top changes the cell's moment by -0.2 μB in rev-vdW-DF2, but by +2.8 in r²SCAN+rVV10, so their magnetic states may differ."]}, "run_times": ["a search for a fragment's poses with the learned potential PET-MAD (128 atoms): 1,747 s on 16 vCPUs (Intel Xeon).", "a search for a step's saddles with the learned potential PET-MAD (128 atoms): 5,605 s on 16 vCPUs (Intel Xeon).", "rev-vdW-DF2 search for a saddle and its ends in our DFT code, with the learned potential PET-MAD choosing the steps, 2 runs (128 atoms): 1,151 to 3,700 s each on 16 vCPUs (AMD EPYC, Intel Xeon).", "rev-vdW-DF2 relaxation of a slab in our DFT code (100 atoms): 225 s on 16 vCPUs (AMD EPYC).", "rev-vdW-DF2 single point on a slab in our DFT code, with a search for lower electronic states, 3 runs (100 to 128 atoms): 259 to 770 s each on 16 vCPUs (AMD EPYC, Intel Xeon).", "r²SCAN+rVV10 single point on a slab in our DFT code, with a search for lower electronic states, 2 runs (100 to 128 atoms): 455 to 1,679 s each on 16 vCPUs (AMD EPYC, Intel Xeon).", "optB88-vdW single point on a slab in our DFT code, with a search for lower electronic states, 2 runs (100 to 128 atoms): 285 to 710 s each on 16 vCPUs (AMD EPYC, Intel Xeon).", "RPBE single point on a slab in our DFT code, with a search for lower electronic states, 2 runs (100 to 128 atoms): 281 to 315 s each on 16 vCPUs (AMD EPYC).", "searches for saddles and their ends with a learned potential, and not DFT (128 atoms): 35 s on one shared H100.", "rev-vdW-DF2 force constants of an adsorbate by finite differences in our DFT code, 5 runs (128 atoms): 1,449 to 3,382 s each on 16 vCPUs (AMD EPYC, Intel Xeon)."]}